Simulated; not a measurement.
{"series": "The resistance of grain boundaries in Zr (hcp): symmetric tilt about [1-210]", "what_changes": "the tilt angle, which is 0° on (0001). A member keeps its usual name, which may be another description of the same boundary.", "about": "These values are gathered from the members' own records, and the series may have further members that aren't given here. A pair of members is compared in the methods that have both. The methods disagree on it if two put it in opposite orders, each by more than any stated margin, and it's otherwise too close to tell if one is within that margin. Signs are counted likewise. A percentage is null where the mean size is within the margin. Agreement between methods doesn't show that they're right.", "quantities": [{"quantity": "the specific resistance at 300 K, in fΩ m²", "methods_and_checks": ["Landauer transmission from plane-wave DFT, in r²SCAN, PBEsol and LAK (the meta-GGA of Lebeda, Aschebrock and Kümmel), across one flat, ordered boundary that r²SCAN relaxed from potentials' proposals. The resistance leaves out the perfect crystals' ballistic one. This method missed its lab check. As a share of what measured polycrystals show for each boundary crossed, which is itself uncertain by up to twofold, the median resistance of clean coincidence boundaries was about 90% in Al, 20% in Cu and 20% in Ni. Against less certain measurements it was about 50% in Au and 80% in Mo. Aluminium's coherent twin resisted 9 times as much as in its one measurement, in each of two programs. Earlier studies by this method missed too, as real boundaries in bulk metals resisted more than the calculated ones."], "members": [{"member": "(10-16)[1-210] symmetric tilt boundary, at 34°", "note": "An atom moved by 0.2 Å in the last relaxation, so this form differs from the bicrystal's.", "r²SCAN": 2.56, "PBEsol": 2.46, "LAK": 2.67}, {"member": "(10-15)[1-210] symmetric tilt boundary, at 40°", "r²SCAN": 2.29, "PBEsol": 2.27, "LAK": 2.35}, {"member": "(10-14)[1-210] symmetric tilt boundary, at 49°", "note": "Its disturbed atoms lie in separate layers, or spread over more than 9 Å, so it may include a fault beside the named boundary, and its values are those of the whole. The bicrystal in which it was searched was distorted even in its grains' middles, so thicker grains may have another form. An atom moved by 0.3 Å in the last relaxation, so this form differs from the bicrystal's.", "r²SCAN": 2.92, "PBEsol": 2.84, "LAK": 2.97}, {"member": "(10-13)[1-210] symmetric tilt boundary, at 63°", "r²SCAN": 2.75, "PBEsol": 2.41, "LAK": 3.21}, {"member": "(20-25)[1-210] symmetric tilt boundary, at 73°", "note": "The bicrystal in which it was searched was distorted even in its grains' middles, so thicker grains may have another form.", "r²SCAN": 1.76, "PBEsol": 1.91, "LAK": 1.68}, {"member": "(20-23)[1-210] symmetric tilt boundary, at 102°", "r²SCAN": 2.5, "PBEsol": 2.5, "LAK": 2.41}, {"member": "(30-34)[1-210] symmetric tilt boundary, at 108°", "r²SCAN": 3.01, "PBEsol": 2.84, "LAK": 3.21}, {"member": "(10-11)[1-210] symmetric tilt boundary, at 123°", "r²SCAN": 2.57, "PBEsol": 2.37, "LAK": 2.63}, {"member": "(30-32)[1-210] symmetric tilt boundary, at 140°", "note": "Few or none of the search's random starts led straight to this form, so a lower one may well exist. The bicrystal in which it was searched was distorted even in its grains' middles, so thicker grains may have another form.", "r²SCAN": 2.21, "PBEsol": 2.19, "LAK": 2.21}, {"member": "(20-21)[1-210] symmetric tilt boundary, at 150°", "r²SCAN": 1.82, "PBEsol": 1.92, "LAK": 1.7}, {"member": "(30-31)[1-210] symmetric tilt boundary, at 159°", "note": "Few or none of the search's random starts led straight to this form, so a lower one may well exist. The bicrystal in which it was searched was distorted even in its grains' middles, so thicker grains may have another form.", "r²SCAN": 2.14, "PBEsol": 2.02, "LAK": 2.17}], "agreement": {"margin": 0.02, "all methods": {"on_each_member's_sign": {"agree": 11, "disagree": 0}, "on_each_pair's_order": {"agree": 46, "disagree": 5, "too_close_to_tell": 4}}, "PBEsol against r²SCAN": {"on_each_member's_sign": {"agree": 11, "disagree": 0}, "on_each_pair's_order": {"agree": 48, "disagree": 4, "too_close_to_tell": 3}, "mean_difference": -0.0727, "mean_absolute_difference_as_percent_of_the_mean_size": 4.9, "mean_absolute_difference_in_changes_between_members_as_percent_of_their_mean_size": 33.0}, "LAK against r²SCAN": {"on_each_member's_sign": {"agree": 11, "disagree": 0}, "on_each_pair's_order": {"agree": 51, "disagree": 1, "too_close_to_tell": 3}, "mean_difference": 0.0618, "mean_absolute_difference_as_percent_of_the_mean_size": 4.7, "mean_absolute_difference_in_changes_between_members_as_percent_of_their_mean_size": 35.5}}}]}